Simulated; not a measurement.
{"formula": "Ba2ZnWO6", "space_group": "Fm-3m", "property": "the electronic and static permittivities, Born charges and optical vibrations at Γ", "method": {"name": "a repeat of the dielectric response, starting from the crystal as relaxed in r²SCAN", "program": "VASP 6.6.1", "run_in": "r²SCAN", "the_first_calculation_was_run_in": "r²SCAN", "as_run": ["VASP calculated the response to a field from finite fields, and the vibrations at Γ from displacements in r²SCAN, for the crystal as our DFT code relaxed it."], "by_quantity": ["birefringence: r²SCAN, of the electrons alone, at long wavelengths; in size", "refractive index: r²SCAN, of the electrons alone, at long wavelengths"], "the_first_calculation_in_general": "Perturbation theory gives the electronic permittivity and, except in most magnets, the Born charges. Where it can't take the ground state's functional, another stands in. Harmonic vibrations give the ions' part. Against measurements, r²SCAN's electronic permittivity was typically 5% off (HSE06's 2%), at worst 31% high or 66% low, and the top frequency 3%. Across 120 crystals, r²SCAN's static permittivity was typically 4% off below 20, and 21% above. Our DFT code gives the electrons' response and force constants. A repeat uses VASP. Our own scripts take slopes where runs give only forces or Berry phases, impose symmetry and sum rules, find the modes, and apply Gonze and Lee's formulas.", "caveats": ["VASP's response to a field is on a fixed k-mesh, and unlike our DFT code's has no test of its own error."]}, "notes": ["VASP calculated the response to a field from finite fields, and the vibrations at Γ from displacements in r²SCAN, for the crystal as our DFT code relaxed it.", "VASP's response to a field is on a fixed k-mesh, and unlike our DFT code's has no test of its own error. We set its finite fields up to 2.5 times as strong as those from which VASP warns of tunnelling."], "structure": {"cell": {"a": 8.126}, "sites": [["Ba", "8c", 0.25, 0.25, 0.25], ["Zn", "4a", 0, 0, 0], ["W", "4b", 0.5, 0.5, 0.5], ["O", "24e", 0.2627, 0, 0]], "relaxed_in": "r²SCAN", "starting_structure": "a calculated one from the Materials Project"}, "values": {"electronic_permittivity": 4.53, "static_permittivity": 29.7, "refractive_index": 2.128, "birefringence": 0, "lowest_optical_vibration_at_Γ_in_cm⁻¹": 120, "highest_vibration_at_Γ_without_the_longitudinal_shift_in_cm⁻¹": 819, "highest_vibration_at_Γ_with_the_longitudinal_shift_in_cm⁻¹": 819}, "notes_on_the_results": {"notes": ["Electronic permittivity ε∞, with the ions held: 4.53. Well below the gap and above the vibrations, the mean gives a refractive index of 2.128.", "Born charges in e, as means over directions: Ba +2.80, Zn +3.18, W +6.99, O −2.63 (principal values −4.11, −1.89 and −1.89).", "Static permittivity, with the ions free and the cell held: 29.7. Of the 25.1 that the ions add to the mean, 14.4 comes from the vibration at 155 cm⁻¹ (kinetic energy 75% Zn and 21% O), 5.22 from that at 302 cm⁻¹ (54% O and 40% W) and 4.30 from that at 132 cm⁻¹ (56% Ba, 23% W and 13% O). The polar vibrations' mean frequency, weighted by what each adds and taken over inverse squares, is 166 cm⁻¹.", "Optical vibrations at Γ, without the longitudinal shift, in cm⁻¹: 120 (×3), 130 (×3), 132* (×3), 155* (×3), 258 (×3), 302* (×3), 430 (×3), 539 (×2), 581* (×3), 819. Those marked * are infrared-active. The lowest one's kinetic energy is 100% Ba, and the highest one's 100% O. With the field that a long polar wave brings, the polar vibrations reach 706 cm⁻¹ at most, so the highest frequency is still the 819 of one that isn't polar."]}, "run_times": {"this_calculation": ["VASP, r²SCAN finite-field permittivity and Born charges with their ground state (10 atoms, 4×4×4 k-mesh): 33 min on 16 vCPUs (AMD EPYC).", "VASP, r²SCAN forces in one displaced cell for Γ phonons, 10 runs (10 atoms, 4×4×4 k-mesh): 40 s to 2.5 min each on 16 vCPUs, summing to 11 min.", "Together these used 12 vCPU-hours."]}}